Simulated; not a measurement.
{"material": "amorphous SiO₂/largely crystalline HfO₂ with an oxide layer of Mo, at 3.6×10¹⁴ cations/cm²", "family": "thinner and thicker dipole layers between amorphous silica and largely crystalline hafnia", "design": {"dopant": "Mo", "codopant": null, "share": 50, "cations": 4}, "added_cations_1e14_per_cm2": {"Mo": 3.63}, "method": "Learned potentials made this structure. NEP89 quenched the two films, and PET-MAD relaxed them, and then, with every mass set to 25 u, melted the middle of the stack at 5000 K, held it at 3200 K for 4.5 ps, cooled it to 1400 K in 9 ps and then to 100 K, and relaxed it. r²SCAN at 500 eV (PAW, Γ point, dipole correction) then relaxed it for up to 12 steps, towards 0.12 eV/Å. Atoms tagged 0 stayed where the potentials put them, and those tagged 2 moved as one body. The undoped stacks' and crystalline oxides' values were calculated beforehand in the DFT code, with the same PAW files. A threshold shift is the vacuum step of a blank, which is the same stack with a layer of HfO₂, less this stack's. The blank's layer has as many cations as this one. What HSE06 adds to the blank is taken from a blank with eight. No cell was tested for whether bonds still join the silica to the hafnia.", "check_against_measurements": "At this dose the method failed its check. With La, Al and Y, mean shifts from the blank were 0.165 V off, where predicting no shift gives 0.166, though the three came out in the measured order. From the stack with no layer, which wasn't the check's zero, they were 0.05 V off. The measured values were interpolated or scaled from other doses, and the other elements and quantities are unchecked at this one. No measured shift was compared for Mo.", "limits": "There is no silicon channel, gate metal or fixed charge, and the layer was put at the interface by hand. The potentials have no explicit long-range electrostatics. PET-MAD's energies favour large dipoles more than r²SCAN's do, so it probably exaggerates differences between layers. The slab's free faces can set its gap. The melt's height is fixed by an assumed volume for each oxide, which the added thickness mostly repeats.", "note": "This is one small glass. Its step scatters from glass to glass by 0.6 to 1.2 V, depending on the layer, so only the mean of many is a prediction. A state's shares are as the DFT code divides it among the atoms, and another division would give other shares.", "zero_of_the_shifts": "The blank only adds HfO₂ to HfO₂, which should shift nothing, yet its vacuum step lies 0.21 ± 0.05 V from that of the stack with no layer, for an unknown cause. So the zero of these shifts is unsure by about that much, and those from the blank were mostly more negative than the measured ones. This layer's mean shift is negative from the blank and positive from the stack with no layer, so the calculation doesn't show which way it moves a threshold.", "r2SCAN": {"vacuum_step_hafnia_less_silica_eV": -1.43, "slab_gap_eV": 2.78, "highest_filled_state_shares": {"O": 0.95, "Si": 0.0, "Hf": 0.05, "Mo": 0.0}, "lowest_empty_state_shares": {"O": 0.37, "Si": 0.01, "Hf": 0.04, "Mo": 0.58}, "threshold_shift_V": -0.357, "largest_force_left_eV_per_angstrom": 0.134, "dopants": {"Mo": {"effective_coordination_number": 4.04, "oxygen_bond_angstrom": 1.795, "share_of_its_oxygens_on_Si": 0.28, "share_of_its_oxygens_on_Hf": 0.56}}, "Si_O_Si_bridges": 43, "oxygens_on_one_Si": 10, "O_O_bonds": 0}, "structure_from_the_learned_potentials": {"cell_angstrom": [10.5, 10.5, 29.0], "elements": "O O O O O Si Si O Si Si Si Si O O O O O O Si O O O Si O Si Si O Si Si O O O O O O Si O O O O Si O O O O Si Si Si O O O Si Si Si O O O O O O O Si O O O Si O O Si Si O O Hf O O O Hf Hf O O O O Hf O O Hf O O Hf O Hf O O O Hf O O O O O Hf Hf O O O O O O O Hf O O O O O O O Hf Hf Hf Hf O O O O O Hf O O Hf Hf O O Hf Hf O O Hf Hf O Hf Hf O O Mo O O O O O O O O O O Mo Mo O O Mo", "tags": "0001110111010010110000111011001110100011000101001010110000100111100011111221121121211121112222111222211222222112111211222111222222121121121112211111111111111111", "positions_angstrom": [[0.65, 7.372, 8.777], [7.923, 1.244, 9.006], [8.606, 9.774, 5.993], [2.13, 3.15, 12.956], [3.13, 9.895, 10.593], [7.763, 6.76, 10.193], [7.054, 9.508, 6.436], [4.73, 5.135, 10.912], [8.145, 2.816, 9.358], [5.049, 6.62, 11.611], [3.577, 5.791, 7.368], [1.781, 0.647, 15.457], [9.646, 9.429, 8.301], [1.666, 3.479, 5.441], [8.897, 7.899, 10.279], [0.365, 2.667, 7.539], [10.467, 4.626, 12.405], [3.725, 7.251, 10.828], [6.63, 6.561, 7.171], [2.725, 1.775, 7.063], [2.504, 6.864, 6.769], [7.392, 6.573, 8.616], [2.391, 1.618, 12.613], [1.325, 1.106, 11.512], [6.82, 2.871, 11.965], [6.426, 0.661, 8.743], [5.498, 0.468, 10.032], [9.219, 4.203, 11.523], [10.016, 9.482, 6.733], [9.395, 3.806, 5.668], [9.455, 3.186, 10.255], [6.475, 7.175, 11.094], [3.452, 6.992, 15.622], [0.58, 0.2, 6.55], [2.766, 1.719, 16.208], [1.262, 1.297, 7.552], [8.175, 3.65, 7.981], [7.003, 2.709, 5.742], [6.851, 3.109, 10.36], [5.874, 3.743, 12.922], [0.353, 3.848, 6.392], [1.536, 0.612, 8.981], [5.041, 6.431, 7.46], [3.903, 1.418, 12.002], [3.737, 4.37, 6.622], [4.742, 6.412, 14.818], [5.783, 1.675, 6.051], [3.136, 2.977, 6.057], [8.268, 3.392, 12.569], [4.432, 2.27, 5.324], [2.224, 0.675, 13.897], [7.929, 3.869, 6.395], [3.289, 5.724, 10.344], [1.618, 10.45, 10.426], [6.676, 9.743, 8.009], [6.801, 7.912, 6.266], [5.627, 1.62, 7.686], [6.175, 0.134, 5.61], [4.874, 6.693, 13.222], [0.434, 5.36, 7.009], [0.163, 8.031, 6.316], [10.173, 8.468, 9.491], [0.546, 9.268, 10.58], [6.702, 1.326, 12.432], [5.784, 1.733, 14.898], [0.928, 6.899, 7.222], [2.892, 5.455, 8.8], [7.207, 5.324, 6.284], [4.446, 0.099, 11.181], [1.561, 4.622, 12.634], [2.079, 5.148, 11.209], [0.267, 7.07, 15.718], [4.546, 0.931, 16.449], [1.497, 0.163, 21.663], [10.242, 8.268, 23.673], [6.726, 1.475, 20.096], [6.521, 3.63, 14.764], [3.245, 1.58, 22.146], [6.034, 7.238, 15.508], [10.223, 1.511, 20.108], [6.746, 0.21, 23.618], [2.221, 9.713, 16.047], [10.243, 6.828, 22.149], [0.183, 1.01, 15.511], [7.848, 5.241, 15.451], [8.601, 4.223, 19.584], [4.993, 7.943, 21.859], [3.287, 9.234, 20.194], [1.358, 9.427, 19.755], [7.471, 9.78, 14.122], [4.994, 9.416, 23.248], [8.505, 5.414, 21.664], [3.244, 0.21, 23.619], [8.491, 7.94, 21.862], [1.371, 2.282, 19.262], [0.29, 4.149, 19.586], [1.976, 5.53, 13.903], [6.74, 8.269, 23.676], [4.994, 2.694, 21.856], [6.745, 5.459, 23.618], [4.994, 4.165, 23.247], [1.411, 5.878, 19.338], [8.072, 7.88, 17.255], [10.247, 5.459, 23.623], [3.244, 5.461, 23.621], [3.245, 8.27, 23.674], [8.505, 0.163, 21.664], [1.496, 5.413, 21.664], [10.246, 0.208, 23.621], [8.483, 7.782, 19.287], [10.274, 6.866, 20.042], [8.494, 2.691, 21.861], [3.181, 6.429, 20.122], [1.695, 7.903, 18.385], [1.54, 0.414, 18.585], [1.493, 7.941, 21.863], [3.912, 4.191, 18.977], [3.172, 8.344, 17.107], [3.242, 6.83, 22.148], [6.742, 6.83, 22.149], [1.494, 9.415, 23.248], [5.476, 2.146, 17.615], [7.158, 9.461, 19.347], [5.039, 4.852, 15.165], [4.999, 0.167, 21.663], [10.246, 3.018, 23.67], [8.494, 9.414, 23.248], [6.742, 3.02, 23.672], [1.497, 2.691, 21.859], [1.496, 4.164, 23.248], [8.441, 0.575, 19.428], [3.246, 3.019, 23.673], [4.668, 7.512, 18.368], [5.026, 5.728, 19.452], [6.743, 1.581, 22.148], [9.742, 9.367, 19.543], [4.468, 9.925, 17.812], [8.497, 4.165, 23.248], [5.121, 9.03, 19.593], [6.651, 7.061, 20.065], [5.116, 2.661, 19.456], [10.245, 1.578, 22.146], [4.995, 5.416, 21.662], [8.82, 0.394, 17.358], [7.236, 6.401, 16.641], [6.071, 5.519, 17.581], [6.514, 4.183, 19.8], [8.517, 5.748, 18.392], [0.435, 2.649, 17.468], [0.019, 4.386, 15.474], [5.207, 9.666, 12.298], [1.785, 5.404, 17.392], [8.543, 2.607, 18.428], [8.288, 2.648, 15.641], [4.926, 9.942, 15.014], [9.498, 1.892, 16.685], [6.051, 0.058, 13.735], [3.266, 1.879, 20.03], [8.427, 5.459, 10.884], [1.155, 5.631, 15.654]]}, "structure_after_r2SCAN": {"cell_angstrom": [10.5, 10.5, 29.0], "elements": "O O O O O Si Si O Si Si Si Si O O O O O O Si O O O Si O Si Si O Si Si O O O O O O Si O O O O Si O O O O Si Si Si O O O Si Si Si O O O O O O O Si O O O Si O O Si Si O O Hf O O O Hf Hf O O O O Hf O O Hf O O Hf O Hf O O O Hf O O O O O Hf Hf O O O O O O O Hf O O O O O O O Hf Hf Hf Hf O O O O O Hf O O Hf Hf O O Hf Hf O O Hf Hf O Hf Hf O O Mo O O O O O O O O O O Mo Mo O O Mo", "tags": "0001110111010010110000111011001110100011000101001010110000100111100011111221121121211121112222111222211222222112111211222111222222121121121112211111111111111111", "positions_angstrom": [[0.65, 7.372, 8.777], [7.923, 1.244, 9.006], [8.606, 9.774, 5.993], [2.457, 3.441, 12.564], [3.125, 9.927, 10.652], [7.859, 6.7, 10.175], [7.054, 9.508, 6.436], [4.613, 5.161, 11.019], [8.18, 2.81, 9.353], [5.109, 6.658, 11.573], [3.577, 5.791, 7.368], [1.572, 1.094, 15.415], [9.646, 9.429, 8.301], [1.666, 3.479, 5.441], [8.93, 7.895, 10.28], [0.365, 2.667, 7.539], [10.613, 4.57, 12.307], [4.006, 7.383, 10.555], [6.63, 6.561, 7.171], [2.725, 1.775, 7.063], [2.504, 6.864, 6.769], [7.392, 6.573, 8.616], [2.45, 1.845, 12.498], [1.379, 1.238, 11.45], [6.986, 2.966, 12.033], [6.426, 0.661, 8.743], [5.508, 0.466, 10.04], [9.389, 4.137, 11.406], [10.016, 9.482, 6.733], [9.395, 3.806, 5.668], [9.576, 3.122, 10.131], [6.623, 7.015, 11.178], [3.266, 7.328, 15.507], [0.58, 0.2, 6.55], [2.52, 2.179, 16.186], [1.262, 1.297, 7.552], [8.175, 3.65, 7.981], [7.003, 2.709, 5.742], [6.938, 3.151, 10.406], [6.18, 4.006, 12.976], [0.353, 3.848, 6.392], [1.536, 0.612, 8.981], [5.041, 6.431, 7.46], [3.961, 1.421, 12.041], [3.737, 4.37, 6.622], [4.559, 6.699, 14.729], [5.783, 1.675, 6.051], [3.136, 2.977, 6.057], [8.512, 3.291, 12.462], [4.432, 2.27, 5.324], [2.081, 1.146, 13.885], [7.929, 3.869, 6.395], [3.319, 5.901, 10.293], [1.628, 10.504, 10.443], [6.676, 9.743, 8.009], [6.801, 7.912, 6.266], [5.627, 1.62, 7.686], [6.175, 0.134, 5.61], [4.743, 6.92, 13.128], [0.434, 5.36, 7.009], [0.163, 8.031, 6.316], [10.196, 8.489, 9.498], [0.554, 9.317, 10.587], [6.658, 1.466, 12.518], [5.535, 1.972, 14.844], [0.928, 6.899, 7.222], [2.892, 5.455, 8.8], [7.207, 5.324, 6.284], [4.471, 0.106, 11.205], [1.67, 4.849, 12.528], [2.03, 5.722, 11.222], [0.393, 7.586, 15.483], [4.254, 1.249, 16.362], [1.186, 0.613, 21.586], [9.931, 8.718, 23.596], [6.428, 1.912, 20.016], [6.26, 3.872, 14.892], [2.934, 2.03, 22.069], [5.833, 7.522, 15.426], [9.905, 1.993, 20.037], [6.435, 0.66, 23.54], [2.087, 10.174, 15.986], [9.932, 7.278, 22.072], [-0.029, 1.38, 15.464], [7.6, 5.505, 15.513], [8.294, 4.588, 19.538], [4.682, 8.393, 21.782], [2.989, 9.674, 20.149], [1.07, 9.85, 19.661], [7.336, 10.021, 14.334], [4.683, 9.866, 23.171], [8.194, 5.864, 21.586], [2.933, 0.66, 23.542], [8.18, 8.39, 21.784], [1.073, 2.733, 19.184], [-0.011, 4.595, 19.499], [1.984, 5.63, 13.9], [6.429, 8.719, 23.598], [4.683, 3.144, 21.779], [6.434, 5.909, 23.541], [4.683, 4.616, 23.169], [1.114, 6.332, 19.255], [7.809, 8.244, 17.204], [9.936, 5.909, 23.546], [2.933, 5.911, 23.544], [2.934, 8.72, 23.596], [8.194, 0.613, 21.586], [1.185, 5.863, 21.587], [9.935, 0.658, 23.544], [8.174, 8.221, 19.22], [9.988, 7.327, 19.957], [8.184, 3.142, 21.784], [2.876, 6.859, 20.049], [1.426, 8.352, 18.287], [1.192, 0.863, 18.513], [1.182, 8.391, 21.785], [3.614, 4.595, 18.897], [2.923, 8.684, 16.989], [2.932, 7.281, 22.071], [6.431, 7.28, 22.072], [1.184, 9.866, 23.171], [5.183, 2.534, 17.487], [6.855, 9.896, 19.267], [4.767, 5.13, 15.08], [4.688, 0.617, 21.586], [9.935, 3.469, 23.593], [8.184, 9.864, 23.171], [6.432, 3.47, 23.595], [1.186, 3.141, 21.782], [1.186, 4.615, 23.171], [8.146, 0.994, 19.361], [2.936, 3.469, 23.595], [4.356, 7.901, 18.288], [4.721, 6.123, 19.382], [6.432, 2.031, 22.07], [9.439, 9.806, 19.519], [4.18, 10.299, 17.767], [8.187, 4.615, 23.17], [4.816, 9.426, 19.519], [6.329, 7.508, 19.989], [4.814, 3.056, 19.338], [9.935, 2.028, 22.069], [4.684, 5.866, 21.585], [8.624, 0.758, 17.338], [6.991, 6.717, 16.639], [5.753, 5.877, 17.534], [6.208, 4.583, 19.741], [8.194, 6.135, 18.375], [0.166, 3.121, 17.372], [-0.22, 4.952, 15.383], [5.261, 9.718, 12.333], [1.58, 5.845, 17.334], [8.25, 3.012, 18.328], [8.084, 2.962, 15.551], [4.721, 10.188, 15.028], [9.278, 2.25, 16.638], [5.933, 0.231, 13.789], [2.966, 2.302, 19.952], [8.613, 5.401, 10.752], [1.069, 6.031, 15.552]]}, "run_times": ["melt and quench of 2 cells with the learned potential PET-MAD, 64 runs (160 atoms): 2,015 to 5,347 s each on 4 vCPUs (AMD EPYC, Intel Xeon).", "r²SCAN relaxation, 128 runs (160 atoms): 120 to 696 s each on 16 vCPUs (AMD EPYC, Intel Xeon).", "HSE06 single point, 4 runs (160 atoms): 704 to 788 s each on 16 vCPUs (AMD EPYC, Intel Xeon)."]}